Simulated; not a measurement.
{"formula": "K2ZrCl4F2", "space_group": "C2/m", "property": "band gap", "method": {"name": "HSE06, without phonons or spin–orbit coupling, but for the values that name the coupling", "program": "dft"}, "structure": {"cell": {"a": 11.264, "b": 7.043, "c": 6.953, "beta": 128.63}, "sites": [["K", "4i", 0.2527, 0, 0.7991], ["Zr", "2a", 0, 0, 0], ["Cl", "8j", 0.0389, 0.2498, 0.2872], ["F", "4i", 0.2172, 0, 0.1466]], "relaxed_in": "r²SCAN+rVV10", "starting_structure": "a calculated one, made by putting other elements into a structure from the Materials Project or the Crystallography Open Database and relaxing it with the learned potential PET-OMat"}, "values": {"band_gap_eV": 4.96, "gap_type": "direct", "valence_top_at": "Γ", "conduction_bottom_at": "Γ", "least_direct_gap_eV": 4.96, "band_gap_with_spin_orbit_eV": 4.96}, "ground_state": {"method": "r²SCAN+rVV10", "program": "dft", "energy_above_hull_meV_per_atom": 43, "band_gap_eV": 4.06, "magnetic_order": "none"}, "notes_on_the_results": {"notes": ["Spin–orbit coupling doesn't change the gap in r²SCAN on this structure, and so is taken not to change HSE06's."], "on_the_method": {"known_error": "In our tests on ten ionic halides to which it gave 4 to 6 eV, HSE06 was 1.1 to 2.6 eV narrower than the measured band gap."}}, "run_times": {"this_property": ["HSE06 single point with band energies (9 atoms, 3×3×3 k-mesh, bands at 5 k-points): 13 s on 16 vCPUs (Intel Xeon).", "r²SCAN single point, 2 runs (9 atoms): 4 s (48 k-points) and 16 s (192 k-points) on 4 vCPUs.", "r²SCAN single point with band energies, 2 runs (9 atoms, 48 k-points): 8 s (bands at 5 k-points) and 10 s (bands at 94 k-points) on 4 vCPUs.", "r²SCAN+SOC single point with band energies (9 atoms, 48 k-points, with a search for the band edges over many further k-points): 9 s on 16 vCPUs (AMD EPYC).", "Together these used 8.4 vCPU-minutes.", "Of these, the runs added for a study of the band edges with spin–orbit coupling (methods run: r²SCAN, r²SCAN+SOC) used 4.9 vCPU-minutes.", "A calculation may also rest on runs that weren't added for it."]}}